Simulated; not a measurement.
{"material": "amorphous Ge₄₄S₅₆", "family": "infrared chalcogenide glasses", "design": {"base": "S", "second": "Ge", "second_percent": 44, "third": null, "third_percent": 0, "fourth": null, "fourth_percent": 0}, "nominal_atomic_percent": {"Ge": 44.0, "S": 56.0}, "method": "One cell of this glass, which learned potentials quenched from the melt and DFT then relaxed. One cell's values scatter about the glass's. The melts were cooled under a load, which was chosen to bring six trial glasses near their measured densities. So fast a quench leaves more disorder than a real glass has, and the composition may really crystallise or unmix. VASP then calculated the cells in r²SCAN+rVV10 at one k-point, without spin. A cell counts as relaxed if no force is over 0.15 eV/Å. A learned potential proposes how the ions follow a strain or a field, and directions in which it slides are pinned. That can leave one cell's modulus a fifth too high. The moduli are Voigt's averages, an upper bound. Neighbours are counted within 0.4 Å of the sum of their covalent radii but not across four-membered rings, and their means are over the atoms. The mean bond length averages each kind of bond's median. The formation energy is from the elements' crystals and molecules, whose runs had their own cutoff and k-meshes, with no correction. The electrons' responses are plain r²SCAN's. The spectrum is of independent electrons on a finer mesh, with the empty bands raised by HSE06's shift. Tauc's line is fitted where α is 100,000 to 400,000 per cm. The index is at 1550 nm, from that spectrum alone. The index leaves out the defects' absorption, below the Tauc gap or under 0.25 eV in r²SCAN. A nearly gapless cell's index can be a fifth from the others'.", "check_against_measurements": {"summary": "Against measurements on chalcogenide films and glasses, this method's mean error, and its root-mean-square error in a change, were: density 3% low and 4% (32 cases, and 1 with no value); Young's modulus 14% low and 20% (32 cases); index 7% high and 11% (18 cases); dielectric constant κ 4% high and 24% (8 cases, and 2 with no value); Tauc gap 22% low and 29% (27 cases). Over amorphous materials of all sorts, they were 1% high and 2% for 50 bond lengths, and 1% high and 13% for 53 coordination numbers. Between like materials the Tauc gap did no better than predicting no change. There were too few cases to judge dielectric constant κ. No formation energy or thermal conductivity was compared.", "properties": {"density": {"bar": "met", "least_change_taken_as_resolved": "10%"}, "Young's modulus": {"bar": "missed, with an error in a change of 20%, against a bar of 13% and 44% for predicting no change", "least_change_taken_as_resolved": "22%"}, "refractive index": {"bar": "missed, with an error in a change of 11%, against a bar of 3.5% and 22% for predicting no change", "least_change_taken_as_resolved": "13%"}, "mean bond length": {"bar": "missed, with an error in a change of 2.7% among films, against a bar of 2% and 22% for predicting no change", "least_change_taken_as_resolved": "4%"}, "mean coordination number": {"bar": "missed, with an error in a change of 13% (15% among films), against a bar of 10% and 69% for predicting no change", "least_change_taken_as_resolved": "17%"}}, "failed": {"Tauc gap, between like materials": "an error in a change of 29%, against a bar of 9% and 24% for predicting no change"}}, "atoms_in_the_cell": {"Ge": 44, "S": 56}, "density_g_per_cm3": 3.238, "youngs_modulus_gpa": 26.052, "mean_coordination": 2.86, "mean_bond_length_angstrom": 2.297, "formation_energy_ev_per_atom": -0.198, "static_dielectric_constant": 10.827, "refractive_index": 2.612, "tauc_gap_ev": 1.262, "bulk_modulus_gpa": 19.43, "shear_modulus_gpa": 10.204, "electronic_dielectric_constant": 6.697, "hse06_gap_between_levels_at_gamma_ev": 1.094, "failures": [], "structure_from_the_learned_potential": {"cubic_cell_side_angstrom": 13.571, "positions_angstrom": {"Ge": [[6.948, 0.229, 0.697], [1.218, 5.074, 9.419], [0.777, 9.854, 11.454], [3.178, 5.106, 12.297], [5.063, 11.847, 8.924], [0.276, 1.475, 3.239], [2.778, 9.339, 3.464], [11.567, 7.367, 4.098], [5.713, 7.655, 0.206], [8.743, 0.383, 11.25], [1.674, 1.47, 8.436], [12.528, 4.875, 6.151], [12.639, 2.397, 6.257], [1.939, 3.066, 1.439], [11.038, 1.721, 8.072], [8.628, 4.818, 10.198], [0.183, 11.545, 4.124], [10.671, 5.836, 7.425], [7.784, 2.615, 7.34], [8.788, 5.815, 5.753], [7.602, 9.434, 2.006], [5.718, 1.452, 6.376], [12.002, 10.53, 2.669], [6.372, 4.367, 4.565], [2.178, 8.371, 0.785], [8.123, 8.548, 11.729], [11.161, 10.48, 5.833], [7.78, 11.281, 6.914], [12.171, 7.398, 8.903], [9.733, 11.122, 0.112], [12.289, 11.58, 8.981], [3.668, 8.456, 9.178], [4.808, 9.736, 6.252], [11.044, 0.065, 10.007], [8.918, 13.429, 3.656], [1.039, 13.325, 11.254], [11.13, 6.049, 12.334], [4.998, 3.964, 0.239], [6.49, 4.77, 2.09], [3.761, 5.029, 8.3], [8.52, 3.195, 13.418], [0.003, 2.734, 11.761], [4.212, 1.544, 8.477], [5.347, 13.441, 4.377]], "S": [[10.393, 3.954, 8.682], [9.289, 0.891, 6.92], [10.041, 3.78, 11.858], [1.487, 8.926, 9.52], [11.772, 11.735, 0.814], [10.102, 10.608, 3.896], [6.572, 6.224, 5.834], [12.283, 10.478, 11.075], [6.529, 2.925, 12.479], [6.071, 9.815, 0.261], [0.392, 6.131, 7.47], [1.642, 3.18, 3.649], [1.985, 11.575, 12.243], [0.132, 2.957, 9.254], [8.244, 11.917, 1.676], [1.516, 4.939, 0.375], [12.581, 12.184, 5.914], [9.848, 10.769, 7.585], [9.788, 7.01, 10.625], [8.963, 11.644, 11.711], [1.457, 9.995, 5.095], [0.214, 1.674, 1.022], [12.823, 5.882, 10.609], [6.85, 9.275, 6.986], [7.313, 12.039, 4.841], [5.014, 9.978, 10.136], [1.51, 13.164, 3.47], [3.952, 2.175, 1.139], [0.995, 12.884, 9.064], [7.142, 12.593, 8.564], [6.964, 1.155, 2.958], [4.02, 11.714, 6.954], [4.894, 9.725, 4.044], [4.634, 6.57, 9.813], [12.509, 0.507, 11.76], [11.886, 1.697, 4.231], [1.12, 1.5, 6.298], [12.327, 8.372, 2.263], [2.299, 7.277, 2.708], [6.006, 6.977, 2.299], [9.429, 8.901, 0.294], [8.455, 3.559, 5.158], [2.091, 1.625, 11.717], [4.659, 3.236, 5.361], [9.373, 7.001, 3.921], [12.833, 5.561, 4.043], [8.693, 4.453, 1.642], [2.535, 10.435, 1.546], [9.209, 1.058, 0.117], [4.416, 13.56, 10.136], [0.383, 8.325, 13.064], [3.494, 8.124, 6.947], [7.073, 6.571, 12.457], [3.656, 7.532, 12.833], [12.073, 8.458, 6.011], [4.715, 3.41, 9.602]]}}, "structure_relaxed_by_dft": {"cubic_cell_side_angstrom": 13.679, "positions_angstrom": {"Ge": [[7.041, 0.222, 0.715], [1.12, 5.306, 9.595], [0.745, 9.83, 11.644], [3.277, 5.144, 12.421], [5.076, 12.076, 8.898], [0.28, 1.514, 3.283], [2.783, 9.426, 3.521], [11.712, 7.483, 4.176], [5.762, 7.733, 0.25], [8.847, 0.388, 11.359], [1.699, 1.44, 8.622], [12.647, 4.932, 6.265], [12.833, 2.42, 6.345], [1.939, 3.063, 1.415], [11.191, 1.707, 8.108], [8.652, 4.664, 10.116], [0.175, 11.679, 4.226], [10.724, 5.856, 7.475], [7.926, 2.611, 7.341], [8.9, 5.838, 5.771], [7.724, 9.522, 2.013], [5.888, 1.456, 6.392], [12.129, 10.656, 2.732], [6.478, 4.383, 4.563], [2.2, 8.419, 0.839], [8.116, 8.576, 11.743], [11.218, 10.593, 5.91], [7.814, 11.349, 6.905], [12.142, 7.53, 8.942], [9.865, 11.187, 0.121], [12.37, 11.436, 9.177], [3.68, 8.629, 9.296], [4.814, 9.835, 6.316], [11.107, 13.665, 10.04], [9.009, 13.474, 3.747], [0.953, 13.262, 11.225], [10.966, 6.166, 12.3], [5.053, 3.978, 0.274], [6.571, 4.799, 2.098], [3.754, 5.191, 8.577], [8.571, 3.198, 13.493], [0.012, 2.715, 11.767], [4.235, 1.766, 8.328], [5.442, 13.607, 4.412]], "S": [[10.578, 3.977, 8.798], [9.456, 0.911, 6.904], [10.048, 3.749, 11.894], [1.483, 8.832, 9.742], [11.887, 11.847, 0.86], [10.204, 10.72, 3.938], [6.692, 6.266, 5.819], [12.317, 10.302, 11.263], [6.557, 2.887, 12.613], [6.084, 9.899, 0.365], [0.329, 6.289, 7.595], [1.674, 3.218, 3.631], [1.861, 11.593, 12.434], [0.199, 3.208, 9.351], [8.37, 11.988, 1.677], [1.542, 4.921, 0.289], [12.687, 12.258, 6.049], [9.872, 10.884, 7.636], [9.621, 7.036, 10.544], [9.16, 11.749, 11.812], [1.475, 10.117, 5.161], [0.233, 1.626, 1.055], [12.796, 6.191, 10.784], [6.846, 9.36, 7.075], [7.339, 12.028, 4.815], [4.981, 10.231, 10.177], [1.506, 13.305, 3.594], [3.957, 2.174, 1.096], [0.786, 12.451, 9.163], [7.202, 12.709, 8.544], [7.106, 1.133, 2.961], [4.074, 11.873, 6.904], [4.917, 9.713, 4.107], [4.754, 6.792, 9.928], [12.565, 0.456, 11.763], [12.016, 1.743, 4.297], [1.223, 1.668, 6.373], [12.429, 8.483, 2.312], [2.323, 7.345, 2.771], [6.046, 7.004, 2.33], [9.517, 8.982, 0.266], [8.556, 3.594, 5.133], [2.021, 1.458, 11.773], [4.787, 3.193, 5.277], [9.514, 7.103, 3.992], [12.986, 5.67, 4.169], [8.77, 4.503, 1.578], [2.514, 10.503, 1.593], [9.296, 1.066, 0.127], [4.428, 0.13, 10.04], [0.422, 8.244, 13.232], [3.449, 8.282, 7.068], [7.129, 6.633, 12.615], [3.7, 7.61, 12.983], [12.212, 8.601, 6.066], [5.052, 3.582, 9.491]]}}, "run_times": ["melt and quench on a learned NEP in LAMMPS, and an anneal on PET-MAD-S 1.6, 6 runs (100 atoms): 824 to 1,385 s each on 4 vCPUs (AMD EPYC, Intel Xeon).", "r²SCAN+rVV10 relaxation in VASP, 6 runs (100 atoms): 644 to 1,295 s each on 16 vCPUs (AMD EPYC).", "r²SCAN response to a field in VASP, 4 runs (100 atoms): 973 to 3,380 s each on 16 vCPUs (AMD EPYC, Intel Xeon).", "r²SCAN+rVV10 force constants in VASP, 4 runs (100 atoms): 500 to 711 s each on 16 vCPUs (AMD EPYC, Intel Xeon).", "r²SCAN+rVV10 elastic constants in VASP, 6 runs (100 atoms): 624 to 1,193 s each on 16 vCPUs (AMD EPYC, Intel Xeon).", "HSE06 levels in VASP, 4 runs (100 atoms): 107 to 169 s each on 16 vCPUs (AMD EPYC, Intel Xeon).", "r²SCAN optical spectrum in VASP, 4 runs (100 atoms): 321 to 761 s each on 16 vCPUs (AMD EPYC, Intel Xeon)."]}